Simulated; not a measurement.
{"formula": "C6H11I3N2", "space_group": "P-1", "property": "effective masses", "method": {"name": "r²SCAN+rVV10 without spin–orbit coupling or phonons, as the bare bands' conductivity masses, averaged over each edge's carriers at 300 K", "program": "The DFT code and BoltzTraP2 26.3.1"}, "notes": ["A carrier's mass is the harmonic mean over directions.", "The distance to the next band is the least at one k-point, among the states within 0.1 eV of the edge.", "Spin–orbit coupling on its heavy atoms can change the masses markedly.", "Values are capped at 50 mₑ. A heavier mass is only rough, and the interpolation's noise can make it far too light.", "Coordinates of k are in the reciprocal axes of the conventional cell.", "The remaining notes are on the crystal's structure and ground state.", "With spin–orbit coupling a gap in r²SCAN+rVV10 is usually too narrow, so it needn't be nearer the real one than the gap without."], "caution": "Some of these results are doubtful; see the notes after them.", "values": {"electron_mass_mₑ": 0.41, "electron_masses_by_direction_mₑ": {"along b": 0.14, "at 15° from the normal to the ab plane": "over 50", "at 3° from the normal to the bc plane": "over 50"}, "electron_density_of_states_mass_mₑ": 5.0, "effective_density_of_conduction_states_at_300_K_per_cm3": 2.8e+20, "conduction_bottom_at": "zone-boundary point k = (0.5, −0.5, 0.5)", "distance_to_the_next_conduction_band_eV": 0.0, "hole_mass_mₑ": 3.7, "hole_masses_by_direction_mₑ": {"at 6° from b": 1.4, "at 6° from the normal to the bc plane": 14, "at 13° from the normal to the ab plane": 40}, "hole_density_of_states_mass_mₑ": 6.7, "effective_density_of_valence_states_at_300_K_per_cm3": 4.3e+20, "valence_top_at": "zone-boundary point k = (0.5, −0.5, 0.5)", "distance_to_the_next_valence_band_eV": 0.0}, "structure": {"cell": {"a": 7.649, "b": 9.564, "c": 9.685, "alpha": 117.01, "beta": 92.5, "gamma": 107.04}, "sites": [["C", "2i", 0.14, 0.189, 0.1635], ["C", "2i", 0.1742, 0.8412, 0.2093], ["C", "2i", 0.177, 0.6204, 0.2774], ["C", "2i", 0.2125, 0.3735, 0.284], ["C", "2i", 0.2524, 0.5836, 0.0496], ["C", "2i", 0.2604, 0.4527, 0.0681], ["H", "2i", 0.0002, 0.1515, 0.0974], ["H", "2i", 0.0268, 0.8163, 0.1716], ["H", "2i", 0.1367, 0.6734, 0.39], ["H", "2i", 0.1311, 0.1194, 0.2278], ["H", "2i", 0.1255, 0.4021, 0.3719], ["H", "2i", 0.2204, 0.9326, 0.3349], ["H", "2i", 0.2332, 0.1554, 0.0817], ["H", "2i", 0.2583, 0.8894, 0.1421], ["H", "2i", 0.2796, 0.6128, 0.9558], ["H", "2i", 0.2983, 0.3468, 0.9933], ["H", "2i", 0.3558, 0.4137, 0.3458], ["N", "2i", 0.201, 0.6867, 0.1815], ["N", "2i", 0.2114, 0.4775, 0.2101], ["I", "2i", 0.2788, 0.2926, 0.6282], ["I", "2i", 0.302, 0.0243, 0.6904], ["I", "2i", 0.3262, 0.7435, 0.734]], "relaxed_in": "r²SCAN+rVV10", "starting_structure": "a measured one from the Crystallography Open Database"}, "ground_state": {"method": "r²SCAN+rVV10", "program": "dft", "energy_above_hull_meV_per_atom": 172, "magnetic_order": "none"}, "notes_on_the_results": {"notes": ["Electrons, whose edge lies at the zone-boundary point k = (0.5, −0.5, 0.5): 0.14 mₑ along b, 69 at 15° from the normal to the ab plane and 290 at 3° from the normal to the bc plane, with a harmonic mean of 0.41. Their density-of-states mass, with all bands and valleys, is 4.97 mₑ. At the edge's own wavevector, the next band lies 0.01 eV higher. Among the states within 0.1 eV of the edge, that vertical distance falls to zero.", "The remaining notes are on the crystal's structure and ground state.", "In our tests on crystals of molecules, so narrow a gap in r²SCAN+rVV10 was typically 25 to 40% narrower than HSE06's, which may itself be too narrow."], "on_the_method": {"known_error": "We have no test on crystals of molecules or on bands as narrow as its holes', whose masses depend strongly on the functional, and whose real carriers often hop as small polarons."}}, "run_times": {"this_property": ["r²SCAN+rVV10 single point with band energies, 7 runs (44 atoms, 3×3×3 k-mesh): from 7 s (bands at 2 k-points) to 74 s (bands at 320 k-points) on 16 vCPUs, summing to 4.3 min.", "BoltzTraP2, band interpolation and Boltzmann transport (44 atoms, 8 bands, 671 irreducible k-points): 26 s on 4 vCPUs (AMD EPYC).", "Together these used 71 vCPU-minutes."]}}